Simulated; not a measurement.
{"formula": "NbO2", "space_group": "P2_1/c", "property": "doping limits", "method": {"name": "r²SCAN supercells of the charged native defects, at one k-point, corrected for their size, and set against HSE06's band edges", "program": "VASP 6.6.1, with our DFT code for the band edges and the permittivity, and pydefect 0.10.1 for the correction", "known_error": "Where two crystals' limits differed by 0.75 eV or more, the one with the lower value had reached the higher measured carrier density in 26 of 26 p-type pairs, mostly against three oxides, and 36 of 47 n-type ones, and in wide gaps the limits can be too hopeful by 0.7 eV or more."}, "notes": ["The limits are from vacancies of Nb and O; interstitial Nb and O; the antisites Nb on O and O on Nb. Net charges are in brackets, with any spin. The elements' usual charges are no guide here, so each is taken with its electrons paired at growing charges of both signs, up to one that is too great for it, and beyond 4 only as far as its ions' full charges lead. Unpaired electrons are tried where one of those states has a level for them. A listed state needn't be the defect's stable one anywhere in the gap, and at a high charge may include carriers that the host traps beside it. A defect that rebuilds its bonds in a way that wasn't calculated may cost less, which would make a limit too hopeful. The supercell has 72 atoms, and its images lie 9.7 Å apart. There, at one mean-value k-point, away from Γ, VASP relaxed 82 defect structures with PBEsol, and then, with r²SCAN, each defect's best at each charge that it held. A relaxation stops, often at its first step in the second functional, once it is predicted to gain under 4 meV more in the first or 8 meV in the second, and that gain is counted. One that runs out of steps may have up to 50 meV left. The size correction (after Kumagai and Oba) uses a static permittivity of 20 to 34 by axis.", "A limit is the Fermi level at which the first of these native defects costs nothing, and says nothing of whether a dopant dissolves or is shallow."], "caution": "Some of these results are doubtful; see the notes after them.", "values": {"host_band_gap_eV": 1.18, "p_type_limit_above_valence_band_eV": 0.42, "n_type_limit_below_conduction_band_eV": -0.46, "growth_for_these_limits": "the best for each doping"}, "structure": {"cell": {"a": 5.692, "b": 4.845, "c": 5.7, "beta": 116.53}, "sites": [["Nb", "4e", 0.2309, 0.0227, 0.2156], ["O", "4e", 0.1242, 0.7281, 0.404], ["O", "4e", 0.4045, 0.1997, 0.6083]], "relaxed_in": "r²SCAN", "starting_structure": "a calculated one from the Open Quantum Materials Database"}, "ground_state": {"method": "r²SCAN", "program": "our DFT code", "energy_above_hull_meV_per_atom": 0, "magnetic_order": "none"}, "notes_on_the_results": {"notes": ["Aligned by the mean electrostatic potential, HSE06's valence-band top lies 0.45 eV below r²SCAN's, and its conduction-band bottom 0.33 eV above r²SCAN's, whose gap is 0.40 eV with the supercell's settings. The chemical potentials are bounded by the crystal's competing phases, calculated in our DFT code with r²SCAN at 0 K, and by O₂ at 1000 K and 1 bar, with free energies from CODATA and the NIST-JANAF tables. Any lower form of its own formula is ignored.", "p-type limit: 0.42 eV, counted from the valence-band top into the gap. With the Fermi level there, interstitial O (5+, spin 1/2) costs nothing. This is in the growth that favours p-type doping most, with chemical potentials, counted from the elements at 0 K, of −0.74 eV for Nb and −3.82 eV for O, in equilibrium with solid Nb₂O₃ (structure by analogy). The limit depends on how stable solid Nb₂O₃ really is, for which only a predicted structure was used.", "In that growth, with the Fermi level at the valence-band top, the formation energies, in the order in which the donors would pin it, are −2.09 eV for interstitial O (5+, spin 1/2), −1.30 eV for interstitial Nb (5+), −0.95 eV for interstitial O (4+), −0.76 eV for Nb on O (7+), −0.28 eV for the O vacancy (4+), −0.04 eV for Nb on O (6+, spin 1/2), 0.10 eV for interstitial O (2+), 0.56 eV for Nb on O (4+, spin 1/2), 0.76 eV for Nb on O (5+), 1.00 eV for Nb on O (3+), 0.99 eV for interstitial Nb (2+, spin 1/2), 1.06 eV for the O vacancy (2+), 1.75 eV for Nb on O (2+, spin 1/2), 1.26 eV for the Nb vacancy (+), 1.62 eV for interstitial Nb (+) and 2.30 eV for Nb on O (+). Where a defect costs more at a greater charge, by these energies it never takes that charge with the Fermi level in the gap. For O on Nb (+) there is only a rough estimate from PBEsol, by which it would pin the Fermi level later. Interstitial O (5+, spin 1/2) has 4 Nb at 2.11 to 2.25 Å and 3 O at 2.22 to 2.38 Å, and one O atom has moved 1.2 Å away from it.", "n-type limit: −0.46 eV, counted from the conduction-band bottom into the gap, and so inside the band. Only with the Fermi level there would interstitial O (3−, spin 1/2) cost nothing. This is in the same growth. The limit depends on how stable solid Nb₂O₃ really is, for which only a predicted structure was used.", "In that growth, with the Fermi level at the conduction-band bottom, the formation energies, in the order in which the acceptors would pin it, are 1.37 eV for interstitial O (3−, spin 1/2), 1.52 eV for the Nb vacancy (3−), 1.19 eV for interstitial O (2−), 3.28 eV for interstitial O (4−), 1.45 eV for interstitial O (−, spin 1/2), 1.87 eV for the O vacancy (−, spin 1/2), 2.13 eV for the Nb vacancy (−) and 2.60 eV for Nb on O (−). Where a defect costs more at a greater charge, by these energies it never takes that charge with the Fermi level in the gap. Interstitial O (3−, spin 1/2) has 4 Nb at 2.13 to 2.18 Å and 3 O at 2.23 to 2.44 Å, and one O atom has moved 1.1 Å away from it.", "The Nb vacancy (3+), the O vacancy (5+), interstitial Nb (3+), interstitial O (3+), Nb on O (8+), O on Nb (3+), the Nb vacancy (5−), the Nb vacancy (4−), the O vacancy (2−), interstitial Nb (−), Nb on O (3−), Nb on O (2−) and O on Nb (−) are left out, since each doesn't hold that charge here, and gives electrons to the conduction band or to distant atoms. Whether a defect holds a charge was tested only in PBEsol or r²SCAN, so a state that is left out might be held with the Fermi level between r²SCAN's band edge and HSE06's. The n-type limit lies beyond r²SCAN's own band edge, so such a state could pin the Fermi level sooner. A hole or an electron in a wide orbital that is made of a band's own states is taken to move with that band's edge from r²SCAN to HSE06. The formation energies above include that change, which is 0.66 eV for interstitial O (4+), 0.66 eV for Nb on O (5+), 1.31 eV for Nb on O (7+), 0.33 eV for Nb on O (6+, spin 1/2), 0.66 eV for interstitial O (4−) and 0.33 eV for interstitial O (3−, spin 1/2).", "Another form of this crystal is 1 meV per atom lower, so this one may be unstable to a distortion that this supercell can't hold.", "The remaining notes are on the crystal's structure and ground state.", "In r²SCAN, a gap as narrow as this crystal's is often half the real one, or less."]}, "run_times": {"this_property": ["Our DFT code, r²SCAN single point (12 atoms, 64 k-points): 7 s on 4 vCPUs (AMD EPYC).", "Our DFT code, HSE06 single point with band energies (12 atoms, 126 k-points, bands at 3 k-points): 90 s on 16 vCPUs (AMD EPYC).", "Our DFT code, r²SCAN single point with band energies (12 atoms, 126 k-points, bands at 4 k-points): 9 s on 4 vCPUs (AMD EPYC).", "Our DFT code, r²SCAN DFPT Γ-point phonons, permittivity and Born charges with their ground state (12 atoms, 160 k-points, further k-points of its own for the field's response): 63 s on 16 vCPUs (AMD EPYC).", "pydefect, finite-size charge corrections, 106 runs: 2 to 3 s each on 4 vCPUs, summing to 4.1 min.", "Its runs, timed or not, include those on the perfect crystal, and any on an element, but not those behind its hull of competing phases."]}}